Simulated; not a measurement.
{"formula": "BiInS2", "space_group": "R3m", "property": "phonon spectrum", "method": {"name": "harmonic phonons by finite displacements in r²SCAN+rVV10", "program": "The DFT code for the forces and phonopy 4.13 for the dynamical matrices, with our own scripts for the force constants, their interpolation and the sums", "known_error": "In our tests of r²SCAN on insulators without moments, the highest optical frequency at Γ, without any longitudinal shift, was typically 1.3% from the measured one (91 crystals) and the entropy at 298 K 1.2% (62), with nine in ten within about 6 and 4%, but one soft polar mode was 30% too low. Those tests had phonopy's usual interpolation, and not this one, which hasn't been tested against measurement. It's least sure for the softest sound waves, which it can make too stiff or too soft, and so for the displacements, above all in layers, chains or molecules."}, "notes": ["The force constants are from frozen waves at 4 distinct wavevectors, on a superlattice that is at least 8 Å across.", "The LO–TO splitting is from Born charges and ε∞ found by perturbation theory with r²SCAN.", "The optical frequencies at Γ are without the shift of the longitudinal modes.", "The sums over the modes are given whether or not the crystal survives to each temperature, and leave out anharmonicity and thermal expansion.", "An instability between the calculated wavevectors could be missed, as could a weak one to a uniform strain.", "The Debye temperature is that of a Debye spectrum with the same mean frequency, and can lie far from the usual one, which rests on the sound waves.", "Wavevectors q are in the reciprocal axes of the conventional cell.", "The vibrations are calculated without spin–orbit coupling, which can shift them with such heavy atoms.", "The remaining notes are on the crystal's structure and ground state.", "The ground state's two gaps alone don't show whether spin–orbit coupling has inverted the bands.", "Without spin–orbit coupling, the gap in r²SCAN+rVV10 of a compound of Pb, Bi or Po can be far wider than the real one, as it is in PbTe and Bi₂Te₃.", "With spin–orbit coupling a gap in r²SCAN+rVV10 is usually too narrow, unless the bands are inverted, so it needn't be nearer the real one than the gap without."], "caution": "Some of these results are doubtful; see the notes after them.", "structure": {"cell": {"a": 4.005, "c": 23.126}, "sites": [["Bi", "3a", 0, 0, 0], ["In", "3a", 0, 0, 0.1786], ["S", "3a", 0, 0, 0.3982], ["S", "3a", 0, 0, 0.5892]], "relaxed_in": "r²SCAN+rVV10", "starting_structure": "a calculated one from the Alexandria database"}, "values": {"has_imaginary_modes": false, "highest_frequency_cm-1": 251, "optical_frequencies_at_gamma_cm-1": [47, 47, 90, 102, 102, 186, 206, 206, 243], "highest_longitudinal_frequency_at_gamma_cm-1": 249, "frequencies_at_zone_boundary_cm-1": {"q = (0, 0, 3/2)": [19, 19, 46, 46, 46, 97, 106, 106, 204, 204, 237, 251], "q = (1/2, 0, 1/2)": [40, 48, 53, 55, 67, 103, 122, 135, 164, 197, 216, 241], "q = (0, 1/2, 1)": [44, 46, 53, 58, 67, 101, 102, 160, 179, 202, 203, 240]}, "dispersion_cm-1": {"(ζ, 0, 0)": {"ζ = 0": [0, 0, 0, 47, 47, 90, 102, 186, 198, 206, 235, 243], "ζ = 3/8*": [42, 47, 51, 60, 69, 101, 130, 154, 171, 189, 215, 238], "ζ = 3/4*": [34, 43, 49, 59, 74, 87, 144, 169, 177, 189, 210, 242], "ζ = 9/8*": [31, 33, 46, 46, 59, 86, 120, 160, 188, 194, 230, 247], "ζ = 3/2": [44, 46, 53, 58, 67, 101, 102, 160, 179, 202, 203, 240]}, "(ζ, ζ, 0)": {"ζ = 0": [0, 0, 0, 47, 47, 90, 102, 186, 198, 206, 235, 243], "ζ = 1/6*": [37, 47, 50, 62, 74, 91, 150, 167, 173, 192, 211, 234], "ζ = 1/4*": [43, 50, 58, 65, 68, 98, 156, 163, 175, 181, 206, 219], "ζ = 1/3*": [43, 50, 55, 67, 73, 94, 171, 172, 176, 186, 189, 204], "ζ = 1/2": [44, 46, 53, 58, 67, 101, 102, 160, 179, 202, 203, 240]}, "(0, 0, ζ)": {"ζ = 0": [0, 0, 0, 47, 47, 102, 102, 109, 206, 206, 234, 249], "ζ = 3/8*": [8, 8, 16, 47, 47, 102, 102, 107, 205, 205, 235, 249], "ζ = 3/4*": [14, 14, 30, 47, 47, 103, 104, 104, 205, 205, 235, 250], "ζ = 9/8*": [17, 17, 41, 46, 46, 99, 106, 106, 205, 205, 236, 250], "ζ = 3/2": [19, 19, 46, 46, 46, 97, 106, 106, 204, 204, 237, 251]}}, "density_of_states": {"bin_width_cm-1": 20, "percent_of_modes": [0, 5, 24, 12, 7, 3, 3, 5, 13, 10, 9, 6, 2]}, "mean_frequency_cm-1": 122, "mean_frequency_by_element_cm-1": {"Bi": 74, "In": 59, "S": 179}, "debye_temperature_of_the_mean_frequency_K": 235, "widest_gap_cm-1": 0, "zero_point_energy_meV_per_atom": 22.8, "vibrational_free_energy_meV_per_atom": {"50 K": 21, "100 K": 14, "200 K": -14, "298 K": -54, "600 K": -218, "1000 K": -497}, "vibrational_entropy_J_per_K_mol_atoms": {"50 K": 8.4, "100 K": 19.1, "200 K": 33.8, "298 K": 43.2, "600 K": 60.3, "1000 K": 73.0}, "isochoric_heat_capacity_J_per_K_mol_atoms": {"50 K": 11.7, "100 K": 18.8, "200 K": 23.0, "298 K": 24.0, "600 K": 24.7, "1000 K": 24.9}, "isochoric_specific_heat_at_298_K_J_per_g_K": 0.248, "mean_on_site_force_constant_N_per_m": {"Bi": 89, "In": 27, "S": 64}, "rms_displacement_along_one_axis_at_298_K_Å": {"Bi": 0.111, "In": 0.156, "S": 0.114}, "rms_displacement_along_one_axis_at_0_K_Å": {"Bi": 0.037, "In": 0.053, "S": 0.058}, "rms_displacement_by_axis_at_298_K_Å": {"Bi": {"c": 0.128, "perpendicular to c": 0.102}, "In": {"c": 0.151, "perpendicular to c": 0.158}, "S": {"c": 0.124, "perpendicular to c": 0.108}}}, "ground_state": {"method": "r²SCAN+rVV10", "program": "dft", "energy_above_hull_meV_per_atom": 181, "magnetic_order": "none"}, "notes_on_the_results": {"notes": ["For the interpolation, each force constant, apart from the dipoles' part, which is summed by Ewald's method, is shared among its pair's periodic images, with weights that fall as the seventh power of their distance, and the shares are then adjusted to meet Born and Huang's conditions of rotational invariance and zero stress. That leaves the modes at the superlattice's own wavevectors as they were calculated.", "The zone's boundary is listed only where a wave doubles the cell. The softest mode there has 60% of its kinetic energy on Bi, 27% on In and 13% on S, and moves the atoms mostly perpendicular to c. Bi moves furthest.", "The spectrum has no gap wider than 6 cm⁻¹.", "The displacements are rough, since they rest on long waves that slide layers, chains or molecules past one another.", "The dispersion's lines are in the reciprocal axes of the conventional cell, and run from Γ up to the wave that doubles the primitive cell. A point with * is interpolated, which is least sure for the lowest branches, and can make a real mode imaginary, or an imaginary one real. At ζ = 0 the longitudinal modes have their shift for that direction. On a superlattice under 10 Å across, a low mode with * can be off by half or more, as one was in our test of HfVGe.", "The remaining notes are on the crystal's structure and ground state.", "Another structure of this formula, one from Alexandria in space group P2_1/m, lies 151 meV per atom below the crystal."]}, "run_times": {"this_property": ["r²SCAN+rVV10 single point (4 atoms, 512 k-points): 11 s on 4 vCPUs (AMD EPYC).", "r²SCAN+rVV10 single point, 28 runs: from 6 s (4 atoms, 512 k-points) to 14 s (8 atoms, 256 k-points) on 16 vCPUs, summing to 4.6 min.", "r²SCAN DFPT permittivity and Born charges with their ground state (4 atoms, 256 k-points, 1,372-point k-mesh for the density and further k-points of its own for the field's response): 60 s on 4 vCPUs (AMD EPYC).", "phonopy, phonon spectrum and thermal properties from given force constants (4 atoms): 2 s on 4 vCPUs (AMD EPYC).", "phonopy, phonon spectrum and thermal properties from given force constants (4 atoms): 4 s on 1 vCPU (Intel Xeon).", "phonopy, phonon density of states from given force constants (4 atoms): 1 s on 1 vCPU (Intel Xeon).", "phonopy, phonon dispersion from given force constants (4 atoms): 1 s on 1 vCPU (Intel Xeon).", "Together these used 79 vCPU-minutes."]}}